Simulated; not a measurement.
{"formula": "C7H11N3O3", "space_group": "P-1", "property": "relaxed structure and formation energy", "method": {"name": "r²SCAN+rVV10", "program": "dft", "known_error": "On molecular and organic crystals with hydrogen in our tests, none with a Hubbard U, it put 14 formation energies 0.1 eV per atom below their measured enthalpies, and made volumes 5% too small, on average. Its competing phases and elements may have used any of our builds. Put on one zero, their energies agreed within 0.13 meV per atom in nine of ten, but about one magnetic run in fifty ended in another state."}, "notes": ["The hull is built from a list of measured and predicted phases of these elements, in the same method. Most of those were relaxed by a learned potential and then loosely by DFT, which in a few left the potential's cell as it was.", "The formation energy leaves out zero-point energy, which matters with so much hydrogen, and in our tests those of compounds rich in N–H bonds lay 0.06 to 0.19 eV per atom below their measured enthalpies.", "The cohesive energy is relative to free atoms, and not to free molecules.", "An organic compound can lie far above the hull and still keep, since its bonds change only over high barriers.", "The groups are judged by their atoms' distances, and leave out bonds to metals.", "A label such as C1 counts that element's sites, in the structure's order.", "The formation energy is relative to graphite, H₂ molecules, O₂ molecules and N₂ molecules.", "Our list of phases has no other structure of this formula, so none was compared.", "In a crystal of molecules, the gap in r²SCAN+rVV10 was typically 35 to 45% narrower than by G₀W₀ in our tests."], "structure": {"cell": {"a": 6.329, "b": 6.484, "c": 11.215, "alpha": 83.12, "beta": 78.59, "gamma": 67.88}, "sites": [["C", "2i", 0.0268, 0.2519, 0.1311], ["C", "2i", 0.1786, 0.0133, 0.6307], ["C", "2i", 0.2288, 0.7109, 0.8199], ["C", "2i", 0.2523, 0.7992, 0.6898], ["C", "2i", 0.2615, 0.9811, 0.5037], ["C", "2i", 0.3223, 0.8278, 0.8966], ["C", "2i", 0.3699, 0.4603, 0.8271], ["H", "2i", 0.0426, 0.3058, 0.0348], ["H", "2i", 0.0855, 0.351, 0.1796], ["H", "2i", 0.137, 0.0771, 0.1396], ["H", "2i", 0.1508, 0.2785, 0.4445], ["H", "2i", 0.2275, 1.0068, 0.8957], ["H", "2i", 0.3099, 0.3662, 0.7758], ["H", "2i", 0.3029, 0.7616, 0.9907], ["H", "2i", 0.3492, 0.3998, 0.9221], ["H", "2i", 0.4479, 0.4952, 0.6046], ["H", "2i", 0.4458, 0.5758, 0.2048], ["H", "2i", 0.5053, 0.7962, 0.8631], ["O", "2i", 0.0178, 0.3855, 0.6039], ["O", "2i", 0.0408, 0.7621, 0.2139], ["O", "2i", 0.2358, 0.1309, 0.4115], ["N", "2i", 0.0452, 0.2198, 0.6777], ["N", "2i", 0.3656, 0.665, 0.5992], ["N", "2i", 0.3746, 0.7675, 0.485]], "relaxed_in": "r²SCAN+rVV10", "before_relaxation": {"source": "a measured one from the Crystallography Open Database", "space_group": "P-1", "cell": {"a": 6.487, "b": 6.656, "c": 11.559, "alpha": 81.23, "beta": 76.73, "gamma": 65.04}, "sites": [["C", "2i", 0.0255, 0.2387, 0.131], ["C", "2i", 0.1789, 0.011, 0.6295], ["C", "2i", 0.2309, 0.7081, 0.8166], ["C", "2i", 0.2535, 0.7983, 0.6886], ["C", "2i", 0.2598, 0.9796, 0.5059], ["C", "2i", 0.3329, 0.8093, 0.8878], ["C", "2i", 0.3656, 0.4557, 0.8234], ["H", "2i", 0.0415, 0.2907, 0.0467], ["H", "2i", 0.0832, 0.3137, 0.1743], ["H", "2i", 0.1153, 0.078, 0.1384], ["H", "2i", 0.166, 0.261, 0.441], ["H", "2i", 0.25, 0.9712, 0.8839], ["H", "2i", 0.3038, 0.388, 0.778], ["H", "2i", 0.3166, 0.7514, 0.9711], ["H", "2i", 0.35, 0.3982, 0.9067], ["H", "2i", 0.438, 0.518, 0.608], ["H", "2i", 0.4706, 0.5807, 0.2103], ["H", "2i", 0.4971, 0.7696, 0.854], ["O", "2i", 0.0128, 0.3841, 0.6028], ["O", "2i", 0.0311, 0.7618, 0.217], ["O", "2i", 0.2342, 0.1286, 0.4132], ["N", "2i", 0.0462, 0.2199, 0.6759], ["N", "2i", 0.367, 0.6639, 0.6002], ["N", "2i", 0.3749, 0.767, 0.4873]]}}, "values": {"formation_energy_eV_per_atom": -0.207, "energy_above_hull_meV_per_atom": 325, "cohesive_energy_eV_per_atom": 4.48, "band_gap_eV": 2.7, "gap_is_direct": true, "least_direct_gap_eV": 2.7, "density_g_per_cm3": 1.47, "volume_Å3_per_atom": 8.7, "magnetic_order": "none", "covalent_groups_of_non_metals_per_formula_unit": {"C7H11N3O3": 1}, "dimensions_of_bonding": 0, "is_polar": false, "nearest_neighbours_Å": {"H–O": 0.98, "H–N": 1.03, "C–H": 1.09, "O–N": 1.23, "C–N": 1.32, "C–C": 1.41}, "neighbours": {"C1, C6 and C7": "3 H at 1.09 Å and 1 C at 1.53 to 1.54 Å", "C2 and C4": "1 N at 1.33 to 1.39 Å and 2 C at 1.41 to 1.50 Å", "C3": "4 C (1 at 1.50, 1 at 1.53 and 2 at 1.54 Å)", "C5": "1 N at 1.32 Å, 1 O at 1.32 Å and 1 C at 1.43 Å", "H1, H2, H3, H5, H6, H7, H8, H10 and H11": "1 C at 1.09 Å", "H4": "1 O at 0.98 Å, facing 1 O at 1.91 Å (O–H···O 135°)", "H9": "1 N at 1.03 Å, facing 1 N at 1.92 Å (N–H···N 146°)", "O1 and O2": "1 N at 1.23 to 1.25 Å", "O3": "1 H at 0.98 Å and 1 C at 1.32 Å", "N1": "2 O at 1.23 and 1.25 Å (122° apart) and 1 C at 1.39 Å", "N2": "1 H at 1.03 Å, 1 C at 1.33 Å and 1 N at 1.37 Å (C–N–N 116°)", "N3": "1 C at 1.32 Å and 1 N at 1.37 Å (C–N–N 104°)"}, "lowest_mixture_of_other_formulas": [{"formula": "NH4CH2O2N", "space_group": "Ibam", "share_of_atoms": 0.458, "formation_energy_eV_per_atom": -0.731, "structure_is_from": "the Materials Project"}, {"formula": "NH3·H2O", "space_group": "Pbca", "share_of_atoms": 0.292, "formation_energy_eV_per_atom": -0.675}, {"formula": "C", "share_of_atoms": 0.25}], "energy_above_that_mixture_meV_per_atom": 325}, "measured": ["Measured at 120 K: a = 6.487 Å, b = 6.656 Å, c = 11.559 Å, α = 81.23°, β = 76.73° and γ = 65.04° (Acta Crystallographica E, 2005; COD 2206415). The relaxed volume is 5.0% smaller. In the measured cell, the relaxed fractional coordinates put every atom but H within 0.16 Å of its measured place, and every H within 0.28 Å. A measured place of H is often rough, above all where it was found with X-rays, which hardly see H and put it too near the atom that it is bonded to.", "Measured: volume 9.16 Å³/atom (120 K, diffraction).", "Measured: volume 9.30 Å³/atom (293 K, diffraction)."], "notes_on_the_results": {"notes": ["DFT reaches this structure both by itself and after a learned potential has taken the relaxation's first steps. No distortion of lower symmetry was looked for, except any that an order of spins or orbitals brings, so the crystal may be unstable against one.", "Its volume ends 5% smaller than in the measured structure from which it began. The calculation leaves out thermal and zero-point expansion.", "The strongest bonds, judged by their lengths, form separate C₇H₁₁O₃N₃ groups, and the shortest contact between those is H–N at 1.92 Å. Between atoms other than H it is O–O at 2.61 Å.", "No moments survive from a start with parallel spins.", "The band gap is direct, at Γ. The valence bands are as high at the zone-boundary point k = (0, 0, 0.5), to within 0.01 eV. Here k is in the reciprocal axes of the conventional cell."]}, "run_times": {"relaxation_and_ground_state": ["The learned potential PET-MAD, first guess at the structure, which DFT may not use (48 atoms): 33 s on 4 vCPUs (Intel Xeon).", "r²SCAN+rVV10 single point, 2 runs (48 atoms, 24 k-points, spin-polarised): 17 to 19 s each on 16 vCPUs (Intel Xeon).", "r²SCAN+rVV10 relaxation, 5 runs (48 atoms): from 8 s (24 k-points, 2 steps) to 28 s (24 k-points, 14 steps) on 16 vCPUs (Intel Xeon), summing to 88 s.", "r²SCAN+rVV10 single point with band energies, 2 runs (48 atoms, 24 k-points): 10 s (bands at 108 k-points) and 13 s (bands at 16 k-points) on 16 vCPUs.", "Together these used 41 vCPU-minutes."]}}